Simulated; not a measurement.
{"material": "amorphous In₆₆Mg₂₉Ge₅ oxide", "family": "amorphous oxide semiconductors", "design": {"base": "In", "second": "Ge", "second_percent": 5, "third": "Mg", "third_percent": 29, "fourth": null, "fourth_percent": 0}, "nominal_atomic_percent": {"Ge": 2.1, "In": 27.73, "Mg": 12.18, "O": 57.98}, "method": "One cell of this glass, which learned potentials quenched from the melt and DFT then relaxed. One cell's values scatter about the glass's. Springs kept the hot anions from pairing. So fast a quench leaves more disorder than a real glass has, and the composition may really crystallise or unmix. VASP then calculated the cells in r²SCAN+rVV10 at one k-point, without spin. A cell counts as relaxed if no force is over 0.15 eV/Å. A learned potential proposes how the ions follow a strain or a field, and directions in which it slides are pinned. That can leave one cell's modulus a fifth too high. The moduli are Voigt's averages, an upper bound. Neighbours are counted within 1.32 times the cation's usual distance to its three nearest anions, and their means are over the cations. The mean bond length averages each kind of bond's median. The formation energy is from the elements' crystals and molecules, whose runs had their own cutoff and k-meshes, with no correction. The electrons' responses are plain r²SCAN's. The spectrum is of independent electrons on a finer mesh, with the empty bands raised by HSE06's shift. Tauc's line is fitted where α is 30,000 to 200,000 per cm, and no gap is given where it ends well below the cells' lowest transitions. The index is at 633 nm, from ε∞ in a finite field, with that spectrum's dispersion.", "check_against_measurements": {"summary": "Against measurements on dense films and bulk glasses of oxides and oxynitrides, this method's mean error, and its root-mean-square error in a change, were: density 1% low and 5% (45 cases); Young's modulus 18% low and 21% (29 cases); index 1% high and 3% (34 cases); dielectric constant κ 3% low and 37% (76 cases); Tauc gap 13% low and 23% (31 cases, and 1 with no value). Over amorphous materials of all sorts, they were 1% high and 2% for 50 bond lengths, and 1% high and 13% for 53 coordination numbers. No formation energy or thermal conductivity was compared.", "properties": {"density": {"bar": "met", "least_change_taken_as_resolved": "12%"}, "Young's modulus": {"bar": "missed, with an error in a change of 21% (23% among films), against a bar of 11% and 64% for predicting no change", "least_change_taken_as_resolved": "26%"}, "refractive index": {"bar": "missed, with an error in a change of 4.1% among films, against a bar of 3.5% and 19% for predicting no change", "least_change_taken_as_resolved": "7%"}, "dielectric constant κ": {"bar": "missed, with an error in a change of 37% (45% among films), against a bar of 15% and 90% for predicting no change", "least_change_taken_as_resolved": "57%"}, "mean bond length": {"bar": "missed, with an error in a change of 2.7% among films, against a bar of 2% and 22% for predicting no change", "least_change_taken_as_resolved": "4%"}, "mean coordination number": {"bar": "missed, with an error in a change of 13% (15% among films), against a bar of 10% and 69% for predicting no change", "least_change_taken_as_resolved": "17%"}}}, "atoms_in_the_cell": {"Ge": 2, "In": 28, "Mg": 12, "O": 58}, "density_g_per_cm3": 5.873, "youngs_modulus_gpa": 92.815, "mean_coordination": 5.214, "mean_bond_length_angstrom": 2.103, "formation_energy_ev_per_atom": -2.041, "bulk_modulus_gpa": 98.769, "shear_modulus_gpa": 34.545, "failures": [], "structure_from_the_learned_potential": {"cubic_cell_side_angstrom": 10.936, "positions_angstrom": {"Ge": [[5.357, 6.665, 4.677], [2.608, 10.005, 0.044]], "In": [[9.487, 3.796, 5.881], [7.996, 9.824, 9.609], [8.986, 9.372, 1.786], [6.574, 1.451, 5.718], [10.075, 6.745, 7.368], [3.532, 3.943, 5.59], [6.085, 3.962, 0.522], [5.128, 0.241, 8.702], [8.894, 5.912, 0.467], [5.22, 8.185, 7.37], [3.345, 0.166, 5.26], [8.759, 6.693, 4.437], [4.914, 6.612, 9.929], [3.783, 2.721, 2.785], [10.835, 8.142, 10.043], [0.451, 8.788, 4.983], [9.346, 0.831, 4.018], [2.995, 2.323, 10.823], [10.79, 0.734, 9.962], [9.624, 2.821, 1.424], [5.046, 3.568, 8.55], [6.051, 0.092, 1.038], [6.744, 3.859, 3.559], [0.626, 5.187, 3.224], [1.453, 4.983, 0.163], [1.696, 9.81, 7.645], [2.148, 6.133, 7.819], [6.748, 9.7, 4.073]], "Mg": [[7.694, 5.297, 8.385], [10.377, 1.163, 7.11], [3.636, 8.883, 2.917], [7.977, 2.014, 8.977], [1.151, 0.162, 2.343], [1.262, 2.215, 4.442], [9.06, 9.692, 6.9], [10.481, 3.95, 8.92], [6.164, 7.824, 1.604], [3.84, 5.95, 1.9], [0.794, 7.897, 2.103], [2.187, 2.493, 7.966]], "O": [[6.801, 0.698, 10.109], [1.15, 6.476, 9.715], [9.359, 5.563, 9.409], [7.804, 8.085, 3.081], [5.347, 0.069, 4.91], [1.09, 7.823, 6.99], [2.569, 2.004, 6.045], [0.055, 10.31, 6.362], [2.573, 1.101, 3.406], [6.884, 6.056, 0.665], [9.944, 10.044, 10.894], [2.153, 9.299, 1.6], [3.625, 7.455, 8.451], [4.221, 5.915, 5.733], [3.81, 1.88, 9.004], [9.659, 4.795, 4.026], [6.202, 6.509, 8.354], [4.319, 4.564, 10.354], [4.406, 7.412, 0.718], [3.715, 10.187, 7.255], [10.1, 7.584, 0.991], [1.357, 3.389, 9.669], [8.106, 10.768, 5.443], [4.609, 7.182, 3.214], [6.82, 5.744, 4.353], [7.703, 3.438, 1.754], [5.021, 4.43, 2.361], [1.038, 0.915, 8.303], [9.364, 2.855, 7.728], [7.267, 9.114, 0.474], [9.402, 8.4, 8.57], [5.946, 8.146, 5.437], [10.501, 4.726, 1.259], [7.864, 0.132, 2.573], [2.463, 9.358, 4.469], [0.391, 5.004, 7.246], [8.521, 5.546, 6.581], [4.883, 1.955, 1.086], [1.593, 9.352, 9.706], [9.599, 2.374, 10.366], [9.421, 8.091, 5.791], [5.088, 2.901, 4.607], [9.086, 0.249, 8.372], [0.085, 7.141, 3.76], [10.629, 9.906, 3.136], [6.173, 1.92, 7.643], [4.239, 10.343, 10.565], [1.894, 6.247, 1.85], [1.711, 0.633, 0.367], [2.365, 3.519, 1.404], [2.069, 3.982, 4.103], [10.776, 1.72, 2.675], [7.956, 2.611, 4.715], [3.277, 4.245, 7.629], [6.473, 9.65, 8.113], [5.355, 9.657, 2.432], [10.541, 2.003, 5.365], [6.917, 3.771, 9.461]]}}, "structure_relaxed_by_dft": {"cubic_cell_side_angstrom": 10.9, "positions_angstrom": {"Ge": [[5.339, 6.657, 4.648], [2.605, 9.881, 0.057]], "In": [[9.492, 3.791, 5.867], [7.965, 9.789, 9.573], [8.955, 9.329, 1.782], [6.578, 1.488, 5.697], [10.038, 6.717, 7.327], [3.526, 3.943, 5.572], [6.015, 3.962, 0.518], [5.127, 0.266, 8.65], [8.796, 5.789, 0.543], [5.141, 8.168, 7.322], [3.342, 0.168, 5.261], [8.736, 6.676, 4.406], [4.931, 6.641, 9.909], [3.776, 2.721, 2.785], [10.746, 8.032, 10.029], [0.464, 8.748, 4.965], [9.353, 0.804, 4.021], [2.982, 2.199, 10.787], [10.755, 0.71, 9.939], [9.61, 2.787, 1.437], [5.027, 3.634, 8.517], [6.047, 0.109, 1.032], [6.75, 3.868, 3.528], [0.627, 5.138, 3.187], [1.507, 4.903, 0.142], [1.696, 9.748, 7.647], [2.142, 6.112, 7.794], [6.725, 9.689, 4.072]], "Mg": [[7.662, 5.291, 8.371], [10.362, 1.151, 7.1], [3.626, 8.878, 2.932], [7.95, 2.018, 8.959], [1.154, 0.148, 2.331], [1.272, 2.2, 4.413], [9.036, 9.657, 6.869], [10.439, 3.946, 8.912], [6.11, 7.847, 1.591], [3.851, 5.984, 1.843], [0.792, 7.806, 2.074], [2.188, 2.476, 7.943]], "O": [[6.782, 0.706, 10.06], [1.118, 6.392, 9.667], [9.305, 5.541, 9.428], [7.764, 8.064, 3.07], [5.34, 0.093, 4.922], [1.082, 7.779, 6.966], [2.576, 2.008, 6.026], [0.067, 10.275, 6.337], [2.587, 1.069, 3.393], [6.766, 6.112, 0.584], [9.908, 9.969, 10.862], [2.123, 9.236, 1.638], [3.58, 7.463, 8.448], [4.153, 5.94, 5.683], [3.832, 1.912, 8.964], [9.615, 4.773, 3.99], [6.088, 6.388, 8.24], [4.249, 4.624, 10.336], [4.322, 7.517, 0.682], [3.713, 10.146, 7.241], [10.016, 7.5, 1.025], [1.336, 3.32, 9.624], [8.084, 10.741, 5.436], [4.638, 7.19, 3.16], [6.802, 5.731, 4.356], [7.772, 3.696, 1.688], [5.002, 4.45, 2.361], [1.069, 0.875, 8.292], [9.337, 2.841, 7.714], [7.224, 9.108, 0.479], [9.346, 8.351, 8.531], [5.926, 8.136, 5.417], [10.508, 4.676, 1.24], [7.862, 0.178, 2.545], [2.482, 9.301, 4.499], [0.376, 4.964, 7.191], [8.483, 5.517, 6.563], [4.923, 1.984, 1.096], [1.562, 9.241, 9.699], [9.549, 2.339, 10.35], [9.391, 8.067, 5.756], [5.098, 2.919, 4.599], [9.065, 0.238, 8.344], [0.112, 7.093, 3.75], [10.577, 9.891, 3.155], [6.164, 1.966, 7.613], [4.202, 10.384, 10.535], [1.912, 6.185, 1.816], [1.689, 0.56, 0.371], [2.347, 3.41, 1.388], [2.087, 3.96, 4.067], [10.785, 1.718, 2.688], [7.966, 2.608, 4.648], [3.246, 4.252, 7.601], [6.427, 9.58, 8.112], [5.33, 9.667, 2.437], [10.533, 1.998, 5.363], [6.886, 3.768, 9.465]]}}, "run_times": ["melt and quench on the learned potential PET-MAD-S 1.6 (with VASP's single points, to correct its pressure), 6 runs (100 to 102 atoms): 2,107 to 5,310 s each on 16 vCPUs (AMD EPYC, Intel Xeon).", "r²SCAN+rVV10 relaxation in VASP, 6 runs (100 to 102 atoms): 624 to 5,277 s each on 16 vCPUs (AMD EPYC, Intel Xeon).", "r²SCAN response to a field in VASP, 4 runs (100 to 102 atoms): 1,256 to 3,147 s each on 16 vCPUs (AMD EPYC).", "r²SCAN+rVV10 force constants in VASP, 4 runs (100 to 102 atoms): 1,172 to 1,910 s each on 16 vCPUs (AMD EPYC, Intel Xeon).", "r²SCAN+rVV10 elastic constants in VASP, 6 runs (100 to 102 atoms): 1,970 to 4,486 s each on 16 vCPUs (AMD EPYC).", "HSE06 levels in VASP, 4 runs (100 to 102 atoms): 195 to 313 s each on 16 vCPUs (AMD EPYC, Intel Xeon).", "r²SCAN optical spectrum in VASP, 4 runs (100 to 102 atoms): 1,021 to 1,804 s each on 16 vCPUs (AMD EPYC, Intel Xeon)."]}